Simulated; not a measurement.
{"material": "amorphous SiO₂/largely crystalline HfO₂ with an oxide layer of 75% Ce and 25% Sc", "family": "dipole layers between amorphous silica and largely crystalline hafnia", "design": {"dopant": "Ce", "codopant": "Sc", "share": 25}, "added_cations_1e14_per_cm2": {"Ce": 5.44, "Sc": 1.81}, "method": "Learned potentials made this structure. NEP89 quenched the two films, and PET-MAD relaxed them, and then, with every mass set to 25 u, melted the middle of the stack at 5000 K, held it at 3200 K for 4.5 ps, cooled it to 1400 K in 9 ps and then to 100 K, and relaxed it. r²SCAN at 500 eV (PAW, Γ point, dipole correction) then relaxed it for up to 12 steps, towards 0.12 eV/Å. Atoms tagged 0 stayed where the potentials put them, and those tagged 2 moved as one body. The undoped stacks' and crystalline oxides' values were calculated beforehand in the DFT code, with the same PAW files. A threshold shift is the vacuum step of a blank, which is the same stack with a layer of HfO₂, less this stack's.", "check_against_measurements": "This method missed its check: for six elements, differences between mean shifts were 0.32 V off, where 0.25 was allowed and predicting no change gives 0.44. That supports a large change's direction, and not its size. The other quantities are unchecked. No measured shift was compared for Ce. Measured with Sc alone, in other stacks: −0.05 V for a whole film of its oxide, with fixed charge taken out (Adachi et al., ECS Transactions 11(4), 157, 2007).", "limits": "There is no silicon channel, gate metal or fixed charge, and the layer was put at the interface by hand. The potentials have no explicit long-range electrostatics. PET-MAD's energies favour large dipoles more than r²SCAN's do, so it probably exaggerates differences between layers. The slab's free faces can set its gap. The melt's height is fixed by an assumed volume for each oxide, which the added thickness mostly repeats.", "note": "This is one small glass. Its step scatters from glass to glass by 0.6 to 1.2 V, depending on the layer, so only the mean of many is a prediction. A state's shares are as the DFT code divides it among the atoms, and another division would give other shares.", "zero_of_the_shifts": "The blank only adds HfO₂ to HfO₂, which should shift nothing, yet its vacuum step lies 0.26 ± 0.05 V from that of the stack with no layer, for an unknown cause. So the zero of these shifts is unsure by about that much, and those from the blank were mostly more negative than the measured ones.", "threshold_shift_of_all_cells_V": {"mean": -0.376, "standard_error": 0.057, "cells": 125, "mean_from_the_stack_with_no_layer": -0.111}, "r2SCAN": {"vacuum_step_hafnia_less_silica_eV": -2.373, "slab_gap_eV": 0.658, "highest_filled_state_shares": {"Si": 0.03, "O": 0.96, "Hf": 0.01, "Ce": 0.0, "Sc": 0.0}, "lowest_empty_state_shares": {"Si": 0.0, "O": 0.04, "Hf": 0.0, "Ce": 0.96, "Sc": 0.0}, "threshold_shift_V": 1.132, "largest_force_left_eV_per_angstrom": 0.096, "dopants": {"Ce": {"effective_coordination_number": 4.9, "oxygen_bond_angstrom": 2.223, "share_of_its_oxygens_on_Si": 0.33, "share_of_its_oxygens_on_Hf": 0.57}, "Sc": {"effective_coordination_number": 5.88, "oxygen_bond_angstrom": 2.119, "share_of_its_oxygens_on_Si": 0.0, "share_of_its_oxygens_on_Hf": 0.91}}, "Si_O_Si_bridges": 40, "oxygens_on_one_Si": 16, "O_O_bonds": 0}, "structure_from_the_learned_potentials": {"cell_angstrom": [10.5, 10.5, 29.0], "elements": "Si Si O O O O Si Si O Si Si Si O O Si O O O O O Si Si Si O Si Si O O Si Si O Si O O O O O Si Si O O O O O O O O O O O Si O Si O O O Si O O O Si O O O O O O O O Si Si O O O O O Hf Hf Hf O O O Hf O O O O O Hf O Hf O Hf O O O O Hf O O Hf O Hf Hf Hf O O Hf Hf O Hf O O O O O Hf O O O O O Hf Hf Hf O Hf O Hf O O O O O O Hf O O O O O Hf O Hf O O Ce O O Ce O Ce Sc O O Ce O O O O Sc O O O Ce O Ce", "tags": "11101110100010000010101010011111000100001110011001001010010111100110010111211111121212222121212112221222111211222212111221212112221111222222112111111111111111111111111", "positions_angstrom": [[1.931, 0.726, 11.731], [8.021, 1.116, 9.117], [2.028, 5.77, 9.412], [2.651, 1.291, 7.037], [3.497, 1.194, 11.828], [8.005, 10.254, 13.215], [4.763, 8.802, 11.884], [8.625, 1.405, 5.927], [8.247, 3.74, 12.555], [2.862, 2.906, 6.967], [1.826, 6.92, 8.32], [10.411, 3.842, 5.878], [2.526, 5.605, 16.078], [6.499, 3.457, 7.201], [7.624, 4.631, 7.245], [4.256, 3.054, 6.046], [7.015, 5.874, 6.421], [8.949, 10.359, 5.505], [6.058, 9.68, 11.488], [7.37, 8.236, 5.379], [0.534, 8.113, 15.179], [3.783, 0.12, 7.074], [3.058, 4.569, 9.71], [3.461, 9.398, 6.043], [7.241, 0.279, 11.836], [7.291, 8.768, 8.585], [8.755, 1.414, 7.571], [10.39, 3.608, 10.368], [6.653, 7.402, 16.082], [8.055, 6.974, 11.112], [8.401, 0.461, 10.688], [5.324, 5.684, 11.442], [2.096, 7.242, 5.174], [6.136, 8.044, 7.695], [7.091, 1.838, 5.441], [5.026, 4.776, 12.735], [9.135, 4.276, 6.79], [0.604, 6.722, 5.661], [6.324, 7.329, 6.232], [3.176, 3.6, 8.426], [4.342, 9.095, 13.41], [1.149, 9.48, 15.95], [7.595, 2.541, 9.657], [7.843, 4.937, 8.808], [9.776, 2.42, 5.296], [7.583, 8.008, 9.966], [1.634, 8.359, 9.05], [1.421, 3.504, 6.461], [3.222, 7.095, 7.497], [9.331, 6.096, 10.867], [3.409, 7.758, 6.019], [8.639, 8.682, 7.626], [8.299, 8.746, 13.753], [4.869, 7.239, 5.51], [3.551, 8.912, 10.839], [10.0, 7.893, 5.396], [8.78, 8.806, 5.978], [1.724, 0.169, 10.213], [7.026, 10.352, 8.833], [6.906, 5.747, 11.147], [0.941, 3.528, 11.562], [10.084, 1.762, 14.641], [2.48, 3.825, 11.031], [5.224, 0.85, 6.85], [3.758, 9.966, 8.535], [0.666, 4.373, 12.92], [4.514, 5.158, 10.142], [0.204, 5.249, 5.041], [0.657, 6.54, 7.279], [2.659, 9.479, 9.626], [5.748, 2.313, 6.329], [7.572, 6.113, 16.341], [0.915, 5.918, 20.346], [6.387, 2.463, 20.279], [7.933, 2.455, 23.954], [6.159, 0.804, 18.142], [7.522, 8.02, 19.253], [4.606, 7.603, 19.867], [2.734, 9.347, 17.823], [10.388, 6.99, 16.114], [1.084, 2.394, 16.733], [2.683, 5.96, 23.947], [0.14, 7.747, 19.795], [10.375, 2.458, 23.897], [3.496, 1.144, 14.7], [7.935, 5.954, 23.949], [2.676, 9.459, 23.951], [10.328, 7.711, 21.94], [9.08, 7.707, 23.526], [9.107, 6.729, 18.903], [6.493, 9.455, 22.426], [0.745, 2.487, 20.092], [9.08, 0.704, 23.529], [5.796, 3.737, 18.084], [7.606, 4.202, 22.137], [3.828, 7.489, 17.986], [1.067, 0.303, 18.308], [3.827, 0.706, 23.527], [5.079, 0.705, 21.942], [7.608, 0.703, 22.14], [2.784, 9.751, 14.406], [5.079, 7.704, 21.94], [3.827, 7.708, 23.524], [3.829, 4.207, 23.528], [7.323, 2.506, 18.368], [9.139, 9.233, 19.663], [0.602, 4.921, 18.027], [1.243, 5.96, 22.42], [4.674, 3.919, 19.707], [6.264, 9.274, 20.266], [6.493, 5.954, 22.425], [7.607, 7.706, 22.138], [5.079, 4.206, 21.944], [10.33, 0.706, 21.941], [1.087, 9.435, 20.417], [10.376, 5.959, 23.894], [9.332, 5.55, 16.987], [3.711, 9.445, 19.632], [3.688, 2.229, 20.051], [2.357, 7.711, 22.132], [2.358, 0.71, 22.135], [3.897, 9.47, 16.174], [6.492, 2.452, 22.427], [8.507, 4.193, 10.482], [1.24, 9.46, 22.421], [5.781, 2.512, 14.855], [2.496, 5.888, 18.049], [10.371, 9.46, 23.896], [1.244, 2.459, 22.423], [2.682, 2.459, 23.952], [3.114, 3.98, 18.313], [1.39, 7.759, 18.282], [5.255, 6.875, 15.469], [8.7, 4.08, 18.632], [5.118, 9.455, 23.894], [9.08, 4.204, 23.524], [5.124, 2.455, 23.9], [5.126, 5.959, 23.9], [7.928, 9.456, 23.959], [2.358, 4.208, 22.137], [6.512, 1.623, 12.39], [10.32, 4.27, 19.745], [10.33, 4.205, 21.938], [10.3, 0.457, 19.857], [7.326, 8.474, 15.033], [1.618, 10.145, 12.868], [1.069, 3.63, 14.892], [6.384, 6.522, 20.044], [8.008, 7.711, 12.561], [4.508, 2.538, 13.074], [3.091, 3.94, 14.162], [3.686, 6.09, 14.371], [2.271, 2.181, 18.483], [7.911, 1.91, 16.359], [9.831, 8.711, 14.263], [8.012, 2.77, 14.222], [4.949, 7.174, 11.95], [6.632, 8.208, 17.52], [3.587, 0.848, 17.828], [0.993, 1.988, 12.084], [4.932, 0.62, 19.783], [1.902, 7.715, 14.363], [9.536, 4.248, 15.506], [3.721, 5.813, 19.927], [5.134, 0.9, 16.237], [9.054, 1.318, 18.624], [10.045, 0.914, 16.502]]}, "structure_after_r2SCAN": {"cell_angstrom": [10.5, 10.5, 29.0], "elements": "Si Si O O O O Si Si O Si Si Si O O Si O O O O O Si Si Si O Si Si O O Si Si O Si O O O O O Si Si O O O O O O O O O O O Si O Si O O O Si O O O Si O O O O O O O O Si Si O O O O O Hf Hf Hf O O O Hf O O O O O Hf O Hf O Hf O O O O Hf O O Hf O Hf Hf Hf O O Hf Hf O Hf O O O O O Hf O O O O O Hf Hf Hf O Hf O Hf O O O O O O Hf O O O O O Hf O Hf O O Ce O O Ce O Ce Sc O O Ce O O O O Sc O O O Ce O Ce", "tags": "11101110100010000010101010011111000100001110011001001010010111100110010111211111121212222121212112221222111211222212111221212112221111222222112111111111111111111111111", "positions_angstrom": [[2.011, 0.698, 11.732], [8.075, 1.078, 9.097], [2.096, 5.792, 9.429], [2.651, 1.291, 7.037], [3.602, 1.057, 11.796], [8.086, 10.141, 13.157], [4.812, 8.696, 11.794], [8.625, 1.405, 5.927], [8.43, 3.63, 12.478], [2.862, 2.906, 6.967], [1.826, 6.92, 8.32], [10.411, 3.842, 5.878], [2.61, 5.392, 15.933], [6.499, 3.457, 7.201], [7.624, 4.631, 7.245], [4.256, 3.054, 6.046], [7.015, 5.874, 6.421], [8.949, 10.359, 5.505], [6.11, 9.596, 11.456], [7.37, 8.236, 5.379], [0.592, 7.851, 15.061], [3.783, 0.12, 7.074], [3.148, 4.596, 9.674], [3.461, 9.398, 6.043], [7.335, 0.158, 11.758], [7.291, 8.768, 8.585], [8.755, 1.414, 7.571], [10.558, 3.593, 10.387], [6.703, 7.191, 15.926], [8.142, 6.911, 11.032], [8.505, 0.343, 10.626], [5.443, 5.594, 11.339], [2.096, 7.242, 5.174], [6.136, 8.044, 7.695], [7.091, 1.838, 5.441], [5.081, 4.671, 12.614], [9.135, 4.276, 6.79], [0.604, 6.722, 5.661], [6.324, 7.329, 6.232], [3.176, 3.6, 8.426], [4.381, 8.901, 13.33], [1.235, 9.185, 15.857], [7.715, 2.499, 9.695], [7.843, 4.937, 8.808], [9.776, 2.42, 5.296], [7.587, 7.956, 9.942], [1.613, 8.362, 9.041], [1.421, 3.504, 6.461], [3.222, 7.095, 7.497], [9.451, 6.086, 10.773], [3.409, 7.758, 6.019], [8.639, 8.682, 7.626], [8.342, 8.623, 13.692], [4.869, 7.239, 5.51], [3.571, 8.845, 10.792], [10.0, 7.893, 5.396], [8.78, 8.806, 5.978], [1.745, 0.164, 10.222], [7.026, 10.352, 8.833], [7.041, 5.641, 11.142], [1.122, 3.569, 11.57], [10.227, 1.545, 14.52], [2.651, 3.854, 11.03], [5.224, 0.85, 6.85], [3.758, 9.966, 8.535], [0.893, 4.434, 12.932], [4.648, 5.129, 10.013], [0.204, 5.249, 5.041], [0.657, 6.54, 7.279], [2.659, 9.463, 9.61], [5.748, 2.313, 6.329], [7.708, 5.961, 16.152], [1.051, 5.578, 20.17], [6.539, 2.128, 20.114], [8.08, 2.116, 23.788], [6.329, 0.494, 17.971], [7.647, 7.742, 19.068], [4.756, 7.263, 19.705], [2.852, 9.018, 17.713], [10.502, 6.668, 15.946], [1.228, 2.097, 16.612], [2.83, 5.62, 23.782], [0.257, 7.417, 19.636], [10.522, 2.118, 23.731], [3.64, 0.876, 14.639], [8.082, 5.614, 23.784], [2.823, 9.119, 23.786], [10.475, 7.371, 21.775], [9.226, 7.367, 23.361], [9.214, 6.449, 18.722], [6.639, 9.115, 22.261], [0.938, 2.155, 19.943], [9.227, 0.364, 23.363], [5.987, 3.485, 17.949], [7.753, 3.862, 21.972], [3.936, 7.158, 17.847], [1.223, -0.013, 18.158], [3.974, 0.367, 23.361], [5.226, 0.366, 21.777], [7.755, 0.363, 21.975], [2.815, 9.54, 14.311], [5.226, 7.365, 21.774], [3.974, 7.368, 23.358], [3.976, 3.868, 23.363], [7.468, 2.201, 18.209], [9.279, 8.942, 19.467], [0.718, 4.618, 17.848], [1.39, 5.62, 22.255], [4.831, 3.6, 19.544], [6.415, 8.967, 20.115], [6.64, 5.614, 22.26], [7.754, 7.367, 21.973], [5.226, 3.866, 21.778], [10.477, 0.367, 21.776], [1.228, 9.089, 20.248], [10.522, 5.619, 23.728], [9.401, 5.272, 16.861], [3.861, 9.106, 19.502], [3.851, 1.908, 19.885], [2.504, 7.371, 21.967], [2.505, 0.37, 21.97], [3.963, 9.12, 16.031], [6.639, 2.113, 22.261], [8.652, 4.159, 10.427], [1.387, 9.12, 22.256], [5.96, 2.161, 14.786], [2.617, 5.564, 17.926], [10.518, 9.12, 23.731], [1.39, 2.119, 22.258], [2.828, 2.119, 23.787], [3.274, 3.663, 18.13], [1.5, 7.433, 18.131], [5.339, 6.611, 15.287], [8.837, 3.797, 18.482], [5.264, 9.115, 23.729], [9.227, 3.864, 23.359], [5.27, 2.115, 23.735], [5.272, 5.619, 23.734], [8.075, 9.116, 23.794], [2.504, 3.869, 21.972], [6.656, 1.532, 12.284], [10.482, 3.914, 19.564], [10.476, 3.865, 21.773], [10.465, 0.133, 19.705], [7.304, 8.37, 14.932], [1.635, 10.113, 12.851], [1.18, 3.398, 14.812], [6.548, 6.22, 19.865], [8.077, 7.602, 12.5], [4.653, 2.377, 13.024], [3.261, 3.688, 14.147], [3.703, 5.879, 14.2], [2.449, 1.845, 18.327], [8.114, 1.575, 16.245], [9.845, 8.561, 14.273], [8.164, 2.522, 14.078], [5.052, 7.084, 11.802], [6.65, 7.962, 17.387], [3.77, 0.491, 17.698], [1.206, 2.042, 12.16], [5.085, 0.286, 19.612], [1.922, 7.5, 14.168], [9.599, 3.946, 15.418], [3.863, 5.482, 19.791], [5.3, 0.462, 16.059], [9.234, 1.086, 18.526], [10.167, 0.645, 16.374]]}, "run_times": ["melt and quench of 2 cells with the learned potential PET-MAD, 64 runs (167 atoms): 2,553 to 7,236 s each on 4 vCPUs (AMD EPYC, Intel Xeon).", "r²SCAN relaxation, 128 runs (167 atoms): 514 to 8,829 s each on 16 vCPUs (AMD EPYC, Intel Xeon).", "HSE06 single point, 4 runs (167 atoms): 463 to 1,348 s each on 16 vCPUs (AMD EPYC, Intel Xeon)."]}